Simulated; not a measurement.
{"formula": "AgRh2F12", "space_group": "P-1", "property": "relaxed structure and formation energy", "method": {"name": "r²SCAN+rVV10", "program": "dft", "known_error": "On layered crystals in our tests, it missed measured formation enthalpies by 0.08 eV per atom and volumes by 1.9% on average; but in 131 F-rich crystals, r²SCAN+rVV10, mostly without a U, made every volume smaller than the measured one, by 6% on average. Its competing phases and elements may have used any of our builds. Put on one zero, their energies agreed within 0.13 meV per atom in nine of ten, but about one magnetic run in fifty ended in another state."}, "notes": ["The hull is built from a list of measured and predicted phases of these elements, in the same method. Most of those were relaxed by a learned potential and then loosely by DFT, which in a few left the potential's cell as it was.", "In our tests the cohesive energies of 22 transition metals missed by 0.4 eV per atom on average, and a compound carries its elements' errors in proportion.", "A label such as F1 counts that element's sites, in the structure's order.", "The formation energy is relative to fcc Ag, fcc Rh and F₂ molecules.", "Our list of phases has no other structure of this formula, so none was compared.", "Without a U, r²SCAN+rVV10 can turn an insulating oxide or halide with moments into a metal.", "The calculation leaves out spin–orbit coupling, which is strong on Rh, and can change or remove the moments, and with them the order and any gap.", "r²SCAN+rVV10 can give a metal moments that are too large, or that the real one lacks, and can choose the wrong order."], "caution": "Some of these results are doubtful; see the notes after them.", "structure": {"cell": {"a": 4.954, "b": 5.535, "c": 8.475, "alpha": 75.91, "beta": 90.57, "gamma": 61.66}, "sites": [["Ag", "1a", 0, 0, 0], ["Rh", "2i", 0.25, 0.5137, 0.7363], ["F", "2i", 0.1741, 0.2596, 0.2906], ["F", "2i", 0.2126, 0.2773, 0.6296], ["F", "2i", 0.2419, 0.2822, 0.9366], ["F", "2i", 0.2824, 0.7433, 0.5533], ["F", "2i", 0.3083, 0.7359, 0.8617], ["F", "2i", 0.3075, 0.734, 0.2278]], "relaxed_in": "r²SCAN+rVV10", "before_relaxation": {"source": "a guess, made by putting other elements into another crystal's structure, and relaxing or resizing it with learned potentials", "space_group": "P-1", "cell": {"a": 4.978, "b": 5.398, "c": 8.642, "alpha": 75.44, "beta": 88.56, "gamma": 63.24}, "sites": [["Ag", "1a", 0, 0, 0], ["Rh", "2i", 0.2373, 0.5037, 0.7387], ["F", "2i", 0.1761, 0.2826, 0.2792], ["F", "2i", 0.2076, 0.264, 0.6304], ["F", "2i", 0.2267, 0.2631, 0.9435], ["F", "2i", 0.272, 0.7396, 0.5553], ["F", "2i", 0.2948, 0.7354, 0.8605], ["F", "2i", 0.3391, 0.7246, 0.2374]]}}, "values": {"formation_energy_eV_per_atom": -1.53, "energy_above_hull_meV_per_atom": 0, "cohesive_energy_eV_per_atom": 3.23, "band_gap_eV": 0.0, "states_at_fermi_level_per_eV_per_atom": 0.17, "unenhanced_sommerfeld_coefficient_mJ_per_K2_per_mol_of_atoms": 0.4, "density_g_per_cm3": 4.58, "volume_Å3_per_atom": 13.08, "magnetic_order": "ferromagnetic", "kind_of_order_is_decided_in_this_method": false, "net_moment_μB_per_formula_unit": 5.0, "dimensions_of_bonding": 2, "is_polar": false, "nearest_neighbours_Å": {"Rh–F": 1.81, "Ag–F": 2.14}, "neighbours": {"Ag": "6 F (2 at 2.14, 2 at 2.16 and 2 at 2.35 Å) [AgF₆ octahedron, angles 87 to 93°]", "Rh": "6 F at 1.81 to 1.93 Å [RhF₆ octahedron, angles 87 to 95°]", "F1, F2 and F4": "1 Rh at 1.81 to 1.84 Å", "F3, F5 and F6": "1 Rh at 1.88 to 1.93 Å and 1 Ag at 2.14 to 2.35 Å (Rh–F–Ag 129 to 132°)"}, "shortest_distances_of_other_pairs_Å": {"Ag–Rh": 3.69}, "lowest_mixture_of_other_formulas": [{"formula": "AgRhF6", "space_group": "R-3", "share_of_atoms": 0.533, "formation_energy_eV_per_atom": -1.601, "structure_is_from": "Alexandria"}, {"formula": "RhF6", "space_group": "Pnma", "share_of_atoms": 0.467, "formation_energy_eV_per_atom": -1.445, "structure_is_from": "the Materials Project"}], "energy_above_that_mixture_meV_per_atom": -1}, "notes_on_the_results": {"notes": ["DFT reaches this structure both by itself and after a learned potential has taken the relaxation's first steps. No distortion of lower symmetry was looked for, except any that an order of spins or orbitals brings, so the crystal may be unstable against one.", "The states at the Fermi level are averaged over about 0.1 eV. Its bands overlap so little that this average may be what gives it most of them, so they and the Sommerfeld coefficient are only rough.", "Through its 6 F, Ag shares corners with 6 Rh. Through its 6 F, Rh shares corners with 3 Ag.", "The strongest bonds, judged by their lengths, form layers, and the shortest contact between those is F–F at 2.77 Å.", "The magnetic order is undecided, since the lowest states are too close to rank with confidence.", "Any gap is under 0.05 eV, as the valence and conduction bands touch or nearly do."]}, "run_times": {"relaxation_and_ground_state": ["The learned potential PET-MAD, first guess at the structure, which DFT may not use (15 atoms): 13 s on 4 vCPUs (Intel Xeon).", "r²SCAN+rVV10 single point, 24 runs: from 10 s (15 atoms, 48 k-points, spin-polarised) to 28 s (30 atoms, 72 k-points, spin-polarised, light settings) on 16 vCPUs (AMD EPYC), summing to 6.5 min.", "r²SCAN+rVV10 relaxation, 10 runs (spin-polarised): from 20 s (15 atoms, 80 k-points, 6 steps) to 2.5 min (30 atoms, 270 k-points, 7 steps) on 16 vCPUs (AMD EPYC), summing to 12 min.", "r²SCAN+rVV10 single point with band energies, 5 runs (15 atoms, 540 k-points, spin-polarised): from 41 s (bands at 15 k-points) to 69 s (bands at 298 k-points) on 16 vCPUs (AMD EPYC), summing to 4.6 min.", "Together these used 6.3 vCPU-hours."]}}